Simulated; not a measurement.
{"formula": "La2CoCu", "space_group": "P2_1/m", "property": "plasma frequency and Fermi velocity", "method": {"name": "r²SCAN", "program": "The DFT code and BoltzTraP2 26.3.1", "known_error": "In our tests on 28 metals, its plasma frequencies missed the measured ones by 13% in the median and were mostly too high, most of all in the magnets Fe and FeSn, at 1.7 and 2.6 times the measured."}, "notes": ["BoltzTraP2 interpolated the bands from 1128 irreducible k-points. The sums over the Fermi surface are at 300 K, without spin–orbit coupling. The plasma frequency is Drude's, unscreened. All electrons are taken to have one mean free path λ, which isn't calculated. Correlations that make electrons heavier are left out.", "These are the figures of the magnetic order that is given, and can change much with that order.", "The remaining notes are on the crystal's structure and ground state.", "r²SCAN puts the magnetic metals Cr, Fe and Co too low in energy beside many of their compounds, so one that has been made can seem unstable, most of all where that element is among its competing phases.", "r²SCAN can give a metal moments that are too large, or that the real one lacks, and can choose the wrong order."], "structure": {"cell": {"a": 5.479, "b": 4.641, "c": 8.037, "beta": 111.83}, "sites": [["La", "2e", 0.1983, 0.25, 0.4248], ["La", "2e", 0.2259, 0.25, 0.9342], ["Co", "2e", 0.6319, 0.25, 0.2777], ["Cu", "2e", 0.6212, 0.25, 0.7749]], "relaxed_in": "r²SCAN", "starting_structure": "a calculated one from the Alexandria database"}, "values": {"plasma_frequency_eV": 2.61, "rms_fermi_velocity_1e5_m_per_s": 3.05, "resistivity_times_mean_free_path_1e-16_ohm_m2": 23.9, "lowest_plasma_frequency_eV": 2.27, "highest_plasma_frequency_eV": 2.88, "resistivity_times_mean_free_path_along_best_axis_1e-16_ohm_m2": 19.4, "resistivity_times_mean_free_path_along_worst_axis_1e-16_ohm_m2": 32.4}, "ground_state": {"method": "r²SCAN", "program": "dft", "energy_above_hull_meV_per_atom": 104, "magnetic_order": "antiferromagnetic"}, "notes_on_the_results": {"notes": ["The plasma frequency is 2.88 eV along b, 2.65 along [10−1] and 2.27 at 24° from [101], with a root mean square of 2.61. On their own k-mesh, these sums have 0.67 states per eV and atom at the Fermi level.", "The resistivity times λ is 19.4 × 10⁻¹⁶ Ω m² along b, 23.3 at 17° from [10−1] and 32.4 at 6° from [101], with a harmonic mean of 23.9."]}, "run_times": {"this_property": ["r²SCAN single point with band energies, 11 runs (16 atoms, 240 k-points, spin-polarised): from 56 s (bands at 60 k-points) to 3.3 min (bands at 320 k-points) on 16 vCPUs (AMD EPYC), summing to 21 min.", "BoltzTraP2, band interpolation and Boltzmann transport, 4 runs (16 atoms, 22 bands): from 4 s (60 irreducible k-points) to 8 s (1,128 irreducible k-points) on 4 vCPUs (AMD EPYC), summing to 21 s.", "Together these used 5.5 vCPU-hours."]}}